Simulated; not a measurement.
{"formula": "CaMgBi2", "space_group": "P4/nmm", "property": "relaxed structure and formation energy", "method": {"name": "r²SCAN+rVV10", "program": "our DFT code", "known_error": "On compounds with a large volume per atom in our tests, it missed measured formation enthalpies by 0.06 eV per atom and volumes by 1.7% on average. Its competing phases and elements may have used any of our builds. Put on one zero, their energies agreed within 0.13 meV per atom in nine of ten, but about one magnetic run in fifty ended in another state."}, "notes": ["A learned potential took the relaxation's first steps, and DFT finished it. No distortion of lower symmetry was looked for, except any that an order of spins or orbitals brings, so the crystal may be unstable against one.", "The hull is built from a list of measured and predicted phases of these elements, in the same method. Most of those were relaxed by a learned potential and then loosely by DFT, which in a few left the potential's cell as it was.", "Without spin–orbit coupling, which lowers free atoms of Tl, Pb, Bi and Po, the cohesive energy is too high.", "The states at the Fermi level are averaged over about 0.1 eV.", "A label such as Bi1 counts that element's sites, in the structure's order.", "The formation energy is relative to fcc Ca, hcp Mg and rhombohedral Bi.", "Our list of phases has no other structure of this formula, so none was compared."], "structure": {"origin_choice": 2, "cell": {"a": 4.533, "c": 11.447}, "sites": [["Ca", "2c", 0.25, 0.25, 0.2796], ["Mg", "2a", 0.75, 0.25, 0], ["Bi", "2b", 0.75, 0.25, 0.5], ["Bi", "2c", 0.25, 0.25, 0.8328]], "relaxed_in": "r²SCAN+rVV10", "before_relaxation": {"source": "a calculated one from the Alexandria database", "space_group": "P4/nmm", "origin_choice": 2, "cell": {"a": 4.595, "c": 11.477}, "sites": [["Ca", "2c", 0.25, 0.25, 0.2771], ["Mg", "2a", 0.75, 0.25, 0], ["Bi", "2b", 0.75, 0.25, 0.5], ["Bi", "2c", 0.25, 0.25, 0.8284]]}}, "values": {"formation_energy_eV_per_atom": -0.644, "energy_above_hull_meV_per_atom": 33, "cohesive_energy_eV_per_atom": 2.92, "band_gap_eV": 0.0, "states_at_fermi_level_per_eV_per_atom": 0.24, "unenhanced_sommerfeld_coefficient_mJ_per_K2_per_mol_of_atoms": 0.56, "density_g_per_cm3": 6.81, "volume_Å3_per_atom": 29.4, "magnetic_order": "none", "formation_energy_with_spin_orbit_eV_per_atom": -0.626, "band_gap_with_spin_orbit_eV": 0.0, "states_at_fermi_level_with_spin_orbit_per_eV_per_atom": 0.25, "dimensions_of_bonding": 3, "is_polar": false, "nearest_neighbours_Å": {"Mg–Bi": 2.97, "Bi–Bi": 3.21, "Ca–Bi": 3.39}, "neighbours": {"Ca": "8 Bi (4 at 3.39 and 4 at 3.45 Å) and 4 Mg at 3.92 Å", "Mg": "4 Bi at 2.97 Å, 4 Mg at 3.21 Å and 4 Ca at 3.92 Å", "Bi1": "4 Bi at 3.21 Å and 4 Ca at 3.39 Å", "Bi2": "4 Mg at 2.97 Å and 4 Ca at 3.45 Å"}, "lowest_mixture_of_other_formulas": [{"formula": "CaMg2Bi2", "space_group": "P-3m1", "share_of_atoms": 0.625, "formation_energy_eV_per_atom": -0.698, "structure_is_from": "the Materials Project"}, {"formula": "CaBi2", "space_group": "Cmcm", "share_of_atoms": 0.375, "formation_energy_eV_per_atom": -0.641, "structure_is_from": "the Materials Project"}], "energy_above_that_mixture_meV_per_atom": 33}, "notes_on_the_results": {"notes": ["The values with spin–orbit coupling rest on a further run, with no atom moved. All the others leave it out. In our tests on six compounds, our DFT code and VASP differed by 0.01 eV per atom on average in the coupling's effect on the formation energy. The coupling's change in the states at the Fermi level is only rough, above all near a band's edge, since its tetrahedra aren't corrected for the bands' curvature. The states vary steeply with energy near the Fermi level, so their average can be far from the density at that level itself.", "The relaxed crystal is itself among the listed phases, one from Alexandria.", "No moments survive from a start with parallel spins.", "It has no gap, as the valence and conduction bands overlap, by at least 0.36 eV.", "With spin–orbit coupling it has no gap, as the valence and conduction bands overlap by at least 0.25 eV. Without it there is none, as they overlap by at least 0.36 eV. The two overlaps come from different k-points, so a change in them needn't all be the coupling's."]}, "run_times": {"relaxation_and_ground_state": ["The learned potential PET-MAD, first guess at the structure, which DFT may not use (8 atoms): 15 s on 4 vCPUs (AMD EPYC).", "Our DFT code, r²SCAN+rVV10 single point, 4 runs (8 atoms): from 7 s (128 k-points, light settings) to 20 s (384 k-points) on 4 vCPUs, summing to 45 s.", "Our DFT code, r²SCAN+rVV10 relaxation (8 atoms, 192 k-points, 6 steps): 14 s on 4 vCPUs (AMD EPYC 9R45).", "Our DFT code, r²SCAN+rVV10 single point with band energies, 4 runs (8 atoms, 196 k-points): from 8 s (bands at 93 k-points) to 18 s (bands at 330 k-points) on 4 vCPUs, summing to 49 s.", "Our DFT code, r²SCAN+rVV10 single point with density of states (8 atoms, 147 k-points, 1,176-point k-mesh for the density of states): 14 s on 4 vCPUs (Intel Xeon).", "Our DFT code, r²SCAN+rVV10+SOC single point with density of states (8 atoms, 147 k-points, 1,176-point k-mesh for the density of states): 18 s on 16 vCPUs (AMD EPYC).", "Our DFT code, r²SCAN+rVV10+SOC single point with band energies (8 atoms, 147 k-points, bands at 13 k-points): 8 s on 16 vCPUs (AMD EPYC).", "Together these used 16 vCPU-minutes."]}}